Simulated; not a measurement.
{"formula": "In2BP3O12", "space_group": "P6_3/m", "property": "relaxed structure and ground state", "method": {"name": "rVV10", "program": "VASP 6.6.1", "in_general": "The crystal is relaxed with density functional theory in VASP, a plane-wave PAW code, using rVV10, a nonlocal van der Waals functional, with spin. DFT starts from a learned potential's guess (PET-MAD or PET-OMat) where that lies near the starting structure, and from the starting structure too where the guess goes far. A few collinear magnetic orders are tried wherever a moment survives, and the relaxation keeps the starting symmetry unless such an order lowers it. All this is at 0 K, for perfectly ordered crystals, without zero-point energy, spin–orbit coupling or a Hubbard U. VASP gives the energies, forces and stresses, and our own optimiser moves the atoms and the cell, with the stress corrected for the finite cutoff."}, "structure": {"cell": {"a": 8.244, "c": 7.858}, "sites": [["In", "4f", "1/3", "2/3", 0.043], ["B", "2a", 0, 0, 0.25], ["P", "6h", 0.3485, 0.0422, 0.25], ["O", "6h", 0.067, 0.1895, 0.25], ["O", "6h", 0.1209, 0.5148, 0.25], ["O", "12i", 0.1553, 0.7416, 0.5854]], "relaxed_in": "rVV10", "starting_structure": "a measured one from the Crystallography Open Database", "before_relaxation": {"space_group": "P6_3/m", "cell": {"a": 8.17, "c": 7.737}, "sites": [["In", "4f", "1/3", "2/3", 0.0442], ["B", "2a", 0, 0, 0.25], ["P", "6h", 0.3506, 0.0417, 0.25], ["O", "6h", 0.0611, 0.188, 0.25], ["O", "6h", 0.1251, 0.5137, 0.25], ["O", "12i", 0.1539, 0.7338, 0.5866]]}}, "values": {"volume_Å3_per_atom": 12.85, "density_g_per_cm3": 3.77, "formation_energy_eV_per_atom": -2.165, "band_gap_eV": 3.66, "least_direct_gap_eV": 3.66, "magnetic_order": "none"}, "measured": ["Measured at an unlisted temperature: a = 8.170 Å and c = 7.737 Å (Zhang et al., Journal of Solid State Chemistry, 2010; COD 1563587). The relaxed volume is 3.4% larger. In the measured cell, the relaxed fractional coordinates put every atom within 0.06 Å of its measured place."], "notes_on_the_results": {"notes": ["Relaxed In₂BP₃O₁₂: space group P6_3/m, 36 atoms in the primitive cell, 12.85 Å³ per atom, 3.77 g/cm³", "Neighbours: In has 6 O (3 at 2.11 and 3 at 2.26 Å) [InO₆ octahedron, angles 74 to 99°]. B has 3 O at 1.37 Å. P has 4 O (2 at 1.53, 1 at 1.57 and 1 at 1.61 Å). O1 has 1 B at 1.37 Å and 1 P at 1.61 Å (B–O–P 131°). O2 has 1 P at 1.57 Å and 2 In at 2.26 Å. O3 has 1 P at 1.53 Å and 1 In at 2.11 Å (P–O–In 139°). The shortest In–In distance is 3.25 Å.", "Formation energy: −2.165 eV per atom, from fcc In (space group Fm-3m, not its usual form), α-rhombohedral B (space group R-3m), black P (space group Cmce; measured enthalpies usually start from red P or else from white P, which lies higher) and O₂ molecules.", "Magnetism: no moments survive from a start with parallel spins.", "Band gap (rVV10): 3.66 eV, direct, at Γ."]}, "run_times": {"this_calculation": ["The learned potential PET-MAD, first guess at the structure, which DFT may not use (36 atoms): 11 s on 4 vCPUs (AMD EPYC).", "VASP, rVV10 single point, 2 runs (36 atoms): 3.2 min (4×4×4 k-mesh) and 4.4 min (3×3×3 k-mesh, spin-polarised, light settings) on 32 vCPUs.", "The learned potential PET-OMat, finite-difference Hessian to precondition DFT's relaxation (36 atoms): 15 s on 4 vCPUs (AMD EPYC).", "VASP, rVV10 relaxation (36 atoms, 3×3×3 k-mesh, 3 steps): 4.4 min on 32 vCPUs (AMD EPYC).", "VASP, rVV10 single point with band energies (36 atoms, 3×3×3 k-mesh, bands at 51 k-points): 8.1 min on 32 vCPUs (Intel Xeon).", "Together these used 11 vCPU-hours."]}}